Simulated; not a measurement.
{"material": "monolayer MoS₂ on Ru(10-11)", "family": "contacts to monolayer semiconductors", "design": {"channel": "MoS2", "contact": "Ru", "face": "(10-11)"}, "system": "monolayer MoS₂ on Ru(10-11)", "channel": "MoS₂", "contact": "Ru", "contact_structure": "hcp", "contact_face": "(10-11)", "method": "One unstrained sheet on a slab of the contact, relaxed in r²SCAN+rVV10 by our DFT code, with 0.1 eV of Gaussian smearing, from a structure that the learned potential PET-MAD had chosen and relaxed. The free sheet's HSE06 band edges, with spin–orbit shifts from r²SCAN in VASP, are placed by the electrostatic potential at the sheet's innermost atoms. The values are the cells' weighted mean.", "check_against_measurements": {"summary": "Against published spectra of 18 monolayers on clean conductors (such as those of Bruix et al.), hole barriers were 0.20 eV off (root mean square, and 0.64 at worst), and the change from one channel to another 0.13 eV off, while three monolayer transistors' electron barriers (Xing et al. and Liu et al.) were 0.16 to 0.63 eV under the calculated ones. The change from one contact to another is much less sure: in those spectra it was 0.23 eV off, no better than predicting no change (0.20), and in devices, mostly of thicker flakes that were calculated as one sheet, it was 0.34 eV off against 0.42, a gain that rests on one laboratory's series, with only 5 of 14 large calculated changes measured at half their size or more. One more measured contact gave no result, as its relaxation didn't settle. A later comparison, with one spectrum each of MoSSe, WSSe, PtTe₂, phosphorene, arsenene and PbI₂ (such as that of Sakano et al.), was worse: their hole barriers were 0.38 eV off (0.73 for phosphorene), and a change of channel 0.41 eV, against 0.73 for predicting none. Beyond those, only the dichalcogenides of Mo and W, PtSe₂, InSe and GaSe were compared. The other properties, the metallic compounds and most of the other contacts weren't.", "properties": {"electron barrier": {"bar": "missed, with an error of 0.23 eV in a change of contact in spectra, against 0.20 for predicting no change, though it met the bar in devices and, over all the spectra, for a change of channel", "least_change_taken_as_resolved": "0.45 eV"}, "hole barrier": {"bar": "missed, with an error of 0.23 eV in a change of contact in spectra, against 0.20 for predicting no change, though it met the bar in devices and, over all the spectra, for a change of channel", "least_change_taken_as_resolved": "0.45 eV"}}, "failed": {"a barrier's change between two contacts, against spectra": "an error in a change of 0.23 eV, against a bar of 0.40 and 0.20 for predicting no change, though it beat that against devices"}}, "limits": "This is an ideal, clean and static contact to an undoped sheet, unlike a metal that is evaporated straight onto one. The free sheet's edges are moved rigidly, which leaves out the contact's screening of the gap and the mixing of their states. Barriers read from transistors can be far lower. Only pure Fe, Co and Ni have spin, and no charge density wave is looked for. The sheet can shift one thin slab's work function by up to about 0.3 eV.", "caution": "Some of these results are doubtful; see the notes after them.", "definitions": "The electron barrier is the sheet's conduction edge less the Fermi level, and the hole barrier the Fermi level less its valence edge. The spacing is between the two facing planes of atoms. The work of separation parts the two without letting either relax.", "free_sheet": {"structure": "2H", "lattice_A": [3.172, 3.172], "ionisation_energy_eV": 6.305, "electron_affinity_eV": 4.228}, "values": {"electron_barrier_eV": 0.896, "hole_barrier_eV": 1.182, "work_function_of_slab_underside_eV": 5.055, "vacuum_level_change_on_adding_sheet_eV": -0.04, "rigid_work_of_separation_J_per_m2": 1.873, "spacing_between_outer_planes_A": 1.993}, "cells": [{"contact_thickness": "10 planes", "contact_strains": [0.0189, -0.0192], "area_A2": 52.29, "weight": 0.5, "values": {"electron_barrier_eV": 0.9, "hole_barrier_eV": 1.178, "work_function_of_slab_underside_eV": 5.072, "vacuum_level_change_on_adding_sheet_eV": -0.053, "rigid_work_of_separation_J_per_m2": 1.858, "spacing_between_outer_planes_A": 1.992}, "largest_force_eV_per_A": 0.021, "structure_from_learned_potential": {"cell_A": [[0.0, 5.495, 0.0], [-9.517, 0.0, 0.0], [0.0, 0.0, 27.708]], "symbols": ["Mo", "S", "S", "Mo", "S", "S", "Mo", "S", "S", "Mo", "S", "S", "Mo", "S", "S", "Mo", "S", "S", "Ru", "Ru", "Ru", "Ru", "Ru", "Ru", "Ru", "Ru", "Ru", "Ru", "Ru", "Ru", "Ru", "Ru", "Ru", "Ru", "Ru", "Ru", "Ru", "Ru", "Ru", "Ru", "Ru", "Ru", "Ru", "Ru", "Ru", "Ru", "Ru", "Ru", "Ru", "Ru", "Ru", "Ru", "Ru", "Ru", "Ru", "Ru", "Ru", "Ru"], "positions_A": [[-11.955, 3.785, 19.059], [-12.043, 5.576, 20.637], [-11.908, 5.642, 17.446], [-13.561, 6.469, 19.011], [-13.549, 8.308, 20.559], [-13.563, 8.376, 17.403], [-8.759, 3.748, 19.167], [-8.785, 5.602, 20.708], [-8.836, 5.569, 17.622], [-10.41, 6.496, 19.156], [-10.412, 8.358, 20.685], [-10.306, 8.315, 17.596], [-5.641, 3.74, 19.046], [-5.604, 5.573, 20.586], [-5.712, 5.565, 17.316], [-7.217, 6.512, 19.103], [-7.148, 8.323, 20.678], [-7.233, 8.312, 17.502], [0.118, -0.002, 15.413], [0.039, 2.745, 15.409], [-4.676, 1.39, 15.503], [-4.674, 4.119, 15.442], [-6.845, 0.001, 15.098], [-6.898, 2.753, 15.164], [-2.109, 1.34, 15.125], [-2.107, 4.146, 15.099], [-8.414, 4.121, 13.451], [-8.414, 1.374, 13.451], [-3.656, 5.495, 13.451], [-3.656, 2.747, 13.451], [-5.852, 4.121, 13.112], [-5.852, 1.374, 13.112], [-1.093, 0.0, 13.112], [-1.093, 2.747, 13.112], [-7.312, 2.747, 11.372], [-7.312, 5.495, 11.372], [-2.554, 4.121, 11.372], [-2.554, 1.374, 11.372], [-4.749, 2.747, 11.032], [-4.749, 0.0, 11.032], [-9.508, 4.121, 11.032], [-9.508, 1.374, 11.032], [-6.21, 1.374, 9.288], [-6.21, 4.121, 9.288], [-1.451, 2.747, 9.288], [-1.451, 5.495, 9.288], [-3.647, 1.374, 8.974], [-3.647, 4.121, 8.974], [-8.405, 2.747, 8.974], [-8.405, 0.0, 8.974], [-5.107, 5.495, 7.282], [-5.107, 2.747, 7.282], [-0.349, 1.374, 7.282], [-0.349, 4.121, 7.282], [-2.544, 0.0, 7.0], [-2.544, 2.747, 7.0], [-7.303, 1.374, 7.0], [-7.303, 4.121, 7.0]]}, "structure_after_dft": {"cell_A": [[0.0, 5.495, 0.0], [-9.517, 0.0, 0.0], [0.0, 0.0, 27.708]], "symbols": ["Mo", "S", "S", "Mo", "S", "S", "Mo", "S", "S", "Mo", "S", "S", "Mo", "S", "S", "Mo", "S", "S", "Ru", "Ru", "Ru", "Ru", "Ru", "Ru", "Ru", "Ru", "Ru", "Ru", "Ru", "Ru", "Ru", "Ru", "Ru", "Ru", "Ru", "Ru", "Ru", "Ru", "Ru", "Ru", "Ru", "Ru", "Ru", "Ru", "Ru", "Ru", "Ru", "Ru", "Ru", "Ru", "Ru", "Ru", "Ru", "Ru", "Ru", "Ru", "Ru", "Ru"], "positions_A": [[-11.912, 3.775, 19.012], [-11.983, 5.561, 20.59], [-11.818, 5.621, 17.368], [-13.478, 6.458, 18.95], [-13.498, 8.29, 20.506], [-13.516, 8.367, 17.359], [-8.71, 3.732, 19.131], [-8.721, 5.589, 20.659], [-8.784, 5.556, 17.581], [-10.353, 6.474, 19.124], [-10.366, 8.342, 20.64], [-10.268, 8.301, 17.574], [-5.597, 3.723, 19.007], [-5.532, 5.565, 20.52], [-5.642, 5.558, 17.284], [-7.152, 6.507, 19.053], [-7.1, 8.308, 20.632], [-7.189, 8.307, 17.469], [0.095, -0.008, 15.401], [-0.01, 2.737, 15.411], [-4.696, 1.395, 15.514], [-4.708, 4.122, 15.461], [-6.866, -0.001, 15.077], [-6.934, 2.746, 15.151], [-2.144, 1.319, 15.112], [-2.154, 4.168, 15.095], [-8.414, 4.121, 13.455], [-8.414, 1.374, 13.455], [-3.656, 5.495, 13.455], [-3.656, 2.747, 13.455], [-5.852, 4.121, 13.101], [-5.852, 1.374, 13.101], [-1.093, 0.0, 13.101], [-1.093, 2.747, 13.101], [-7.312, 2.747, 11.391], [-7.312, 5.495, 11.391], [-2.554, 4.121, 11.391], [-2.554, 1.374, 11.391], [-4.749, 2.747, 11.042], [-4.749, 0.0, 11.042], [-9.508, 4.121, 11.042], [-9.508, 1.374, 11.042], [-6.21, 1.374, 9.315], [-6.21, 4.121, 9.315], [-1.451, 2.747, 9.315], [-1.451, 5.495, 9.315], [-3.647, 1.374, 8.982], [-3.647, 4.121, 8.982], [-8.405, 2.747, 8.982], [-8.405, 0.0, 8.982], [-5.107, 5.495, 7.333], [-5.107, 2.747, 7.333], [-0.349, 1.374, 7.333], [-0.349, 4.121, 7.333], [-2.544, 0.0, 7.042], [-2.544, 2.747, 7.042], [-7.303, 1.374, 7.042], [-7.303, 4.121, 7.042]]}}, {"contact_thickness": "12 planes", "contact_strains": [0.0189, -0.0192], "area_A2": 52.29, "weight": 0.5, "values": {"electron_barrier_eV": 0.891, "hole_barrier_eV": 1.186, "work_function_of_slab_underside_eV": 5.039, "vacuum_level_change_on_adding_sheet_eV": -0.027, "rigid_work_of_separation_J_per_m2": 1.887, "spacing_between_outer_planes_A": 1.993}, "largest_force_eV_per_A": 0.037, "structure_from_learned_potential": {"cell_A": [[0.0, 5.495, 0.0], [-9.517, 0.0, 0.0], [0.0, 0.0, 29.769]], "symbols": ["Mo", "S", "S", "Mo", "S", "S", "Mo", "S", "S", "Mo", "S", "S", "Mo", "S", "S", "Mo", "S", "S", "Ru", "Ru", "Ru", "Ru", "Ru", "Ru", "Ru", "Ru", "Ru", "Ru", "Ru", "Ru", "Ru", "Ru", "Ru", "Ru", "Ru", "Ru", "Ru", "Ru", "Ru", "Ru", "Ru", "Ru", "Ru", "Ru", "Ru", "Ru", "Ru", "Ru", "Ru", "Ru", "Ru", "Ru", "Ru", "Ru", "Ru", "Ru", "Ru", "Ru", "Ru", "Ru", "Ru", "Ru", "Ru", "Ru", "Ru", "Ru"], "positions_A": [[-7.218, 3.764, 21.164], [-7.149, 5.575, 22.739], [-7.234, 5.564, 19.563], [-8.761, 6.495, 21.228], [-8.787, 8.348, 22.769], [-8.837, 8.315, 19.683], [-4.046, 3.72, 21.073], [-4.033, 5.559, 22.621], [-4.047, 5.627, 19.465], [-5.642, 6.486, 21.107], [-5.605, 8.318, 22.647], [-5.712, 8.311, 19.376], [-0.894, 3.749, 21.217], [-0.896, 5.61, 22.746], [-0.791, 5.566, 19.658], [-2.44, 6.531, 21.12], [-2.527, 8.323, 22.699], [-2.392, 8.388, 19.508], [0.039, -0.003, 17.469], [0.118, 2.745, 17.474], [-4.674, 1.372, 17.502], [-4.676, 4.137, 17.562], [-6.899, 0.006, 17.224], [-6.845, 2.748, 17.159], [-2.107, 1.399, 17.16], [-2.11, 4.088, 17.186], [-8.414, 4.121, 15.514], [-8.414, 1.374, 15.514], [-3.656, 5.495, 15.514], [-3.656, 2.747, 15.514], [-5.852, 4.121, 15.174], [-5.852, 1.374, 15.174], [-1.093, 0.0, 15.174], [-1.093, 2.747, 15.174], [-7.312, 2.747, 13.429], [-7.312, 5.495, 13.429], [-2.554, 4.121, 13.429], [-2.554, 1.374, 13.429], [-4.749, 2.747, 13.085], [-4.749, 0.0, 13.085], [-9.508, 4.121, 13.085], [-9.508, 1.374, 13.085], [-6.21, 1.374, 11.383], [-6.21, 4.121, 11.383], [-1.451, 2.747, 11.383], [-1.451, 5.495, 11.383], [-3.647, 1.374, 11.036], [-3.647, 4.121, 11.036], [-8.405, 2.747, 11.036], [-8.405, 0.0, 11.036], [-5.107, 5.495, 9.285], [-5.107, 2.747, 9.285], [-0.349, 1.374, 9.285], [-0.349, 4.121, 9.285], [-2.544, 0.0, 8.974], [-2.544, 2.747, 8.974], [-7.303, 1.374, 8.974], [-7.303, 4.121, 8.974], [-4.005, 4.121, 7.284], [-4.005, 1.374, 7.284], [-8.763, 5.495, 7.284], [-8.763, 2.747, 7.284], [-1.442, 4.121, 7.0], [-1.442, 1.374, 7.0], [-6.2, 5.495, 7.0], [-6.2, 2.747, 7.0]]}, "structure_after_dft": {"cell_A": [[0.0, 5.495, 0.0], [-9.517, 0.0, 0.0], [0.0, 0.0, 29.769]], "symbols": ["Mo", "S", "S", "Mo", "S", "S", "Mo", "S", "S", "Mo", "S", "S", "Mo", "S", "S", "Mo", "S", "S", "Ru", "Ru", "Ru", "Ru", "Ru", "Ru", "Ru", "Ru", "Ru", "Ru", "Ru", "Ru", "Ru", "Ru", "Ru", "Ru", "Ru", "Ru", "Ru", "Ru", "Ru", "Ru", "Ru", "Ru", "Ru", "Ru", "Ru", "Ru", "Ru", "Ru", "Ru", "Ru", "Ru", "Ru", "Ru", "Ru", "Ru", "Ru", "Ru", "Ru", "Ru", "Ru", "Ru", "Ru", "Ru", "Ru", "Ru", "Ru"], "positions_A": [[-7.17, 3.772, 21.109], [-7.12, 5.576, 22.688], [-7.204, 5.572, 19.526], [-8.73, 6.495, 21.184], [-8.74, 8.351, 22.714], [-8.802, 8.317, 19.636], [-3.984, 3.728, 21.002], [-3.997, 5.56, 22.558], [-4.022, 5.64, 19.418], [-5.617, 6.49, 21.066], [-5.549, 8.33, 22.579], [-5.664, 8.314, 19.34], [-0.853, 3.745, 21.178], [-0.87, 5.613, 22.693], [-0.768, 5.57, 19.625], [-2.412, 6.542, 21.06], [-2.485, 8.326, 22.642], [-2.318, 8.393, 19.423], [-0.002, -0.008, 17.466], [0.098, 2.74, 17.458], [-4.706, 1.378, 17.512], [-4.698, 4.138, 17.572], [-6.934, -0.003, 17.203], [-6.87, 2.743, 17.136], [-2.151, 1.418, 17.149], [-2.143, 4.069, 17.168], [-8.414, 4.121, 15.504], [-8.414, 1.374, 15.504], [-3.656, 5.495, 15.504], [-3.656, 2.747, 15.504], [-5.852, 4.121, 15.163], [-5.852, 1.374, 15.163], [-1.093, 0.0, 15.163], [-1.093, 2.747, 15.163], [-7.312, 2.747, 13.444], [-7.312, 5.495, 13.444], [-2.554, 4.121, 13.444], [-2.554, 1.374, 13.444], [-4.749, 2.747, 13.093], [-4.749, 0.0, 13.093], [-9.508, 4.121, 13.093], [-9.508, 1.374, 13.093], [-6.21, 1.374, 11.403], [-6.21, 4.121, 11.403], [-1.451, 2.747, 11.403], [-1.451, 5.495, 11.403], [-3.647, 1.374, 11.051], [-3.647, 4.121, 11.051], [-8.405, 2.747, 11.051], [-8.405, 0.0, 11.051], [-5.107, 5.495, 9.317], [-5.107, 2.747, 9.317], [-0.349, 1.374, 9.317], [-0.349, 4.121, 9.317], [-2.544, 0.0, 8.993], [-2.544, 2.747, 8.993], [-7.303, 1.374, 8.993], [-7.303, 4.121, 8.993], [-4.005, 4.121, 7.342], [-4.005, 1.374, 7.342], [-8.763, 5.495, 7.342], [-8.763, 2.747, 7.342], [-1.442, 4.121, 7.045], [-1.442, 1.374, 7.045], [-6.2, 5.495, 7.045], [-6.2, 2.747, 7.045]]}}], "notes_on_the_results": {"notes": ["the sheet is chemically bound, by over 1 J/m², so mixed states may lie in its gap, and the barriers only say where the free sheet's edges would lie"]}, "run_times": ["starting structure from the learned potential PET-MAD, 2 runs (58 to 66 atoms): 65 to 75 s each on 16 vCPUs (AMD EPYC).", "r²SCAN+rVV10 relaxation in our DFT code, 2 runs (58 to 66 atoms): 290 to 809 s each on 16 vCPUs (AMD EPYC, Intel Xeon).", "r²SCAN+rVV10 single point in our DFT code, 2 runs (58 to 66 atoms): 155 to 659 s each on 16 vCPUs (AMD EPYC).", "r²SCAN+rVV10 single points on the whole and its two parts in our DFT code, 2 runs (58 to 66 atoms): 76 to 187 s each on 16 vCPUs (AMD EPYC, Intel Xeon)."]}